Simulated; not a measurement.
{"formula": "AgGe2Te4", "space_group": "P-42m", "property": "electric field gradients and quadrupole couplings", "method": {"name": "r²SCAN+rVV10", "program": "dft", "known_error": "In our tests on 74 crystals, 83 quadrupole couplings of various elements lay typically 10% from the measured ones, and within 25% four times in five, though small ones can be far off."}, "notes": ["The gradients are for atoms at rest. Vzz is the tensor's principal value of largest size. A coupling is the size of eQVzz/h, for the isotope's tabulated quadrupole moment Q (Stone, IAEA, INDC(NDS)-0833, 2021).", "Spin–orbit coupling is left out, which can move the gradients at and beside Te. In our tests it moved some heavy elements' by next to nothing, and Bi's in Bi₂Se₃ by over half."], "caution": "Some of these results are doubtful; see the notes after them.", "values": {"sites": {"Ag": {"Vzz_1e21_V_per_m2": -0.59, "asymmetry": 0.0}, "Ge": {"Vzz_1e21_V_per_m2": 0.75, "asymmetry": 0.93, "Vzz_axis": "at right angles to c", "isotope": "73Ge", "quadrupole_coupling_size_MHz": 3.54, "highest_NQR_line_MHz": 0.546}, "Te": {"Vzz_1e21_V_per_m2": -48.4, "asymmetry": 0.65}}}, "structure": {"cell": {"a": 6.028, "c": 6.074}, "sites": [["Ag", "1a", 0, 0, 0], ["Ge", "2f", 0.5, 0, 0.5], ["Te", "4n", 0.2732, 0.2732, 0.2323]], "relaxed_in": "r²SCAN+rVV10", "starting_structure": "a calculated one from the Alexandria database"}, "ground_state": {"method": "r²SCAN+rVV10", "program": "dft", "energy_above_hull_meV_per_atom": 81, "magnetic_order": "none"}, "notes_on_the_results": {"notes": ["By Löwdin's projections, Ge's p orbital along the axis of Vzz holds 0.80 electrons, and the two across it 0.79 each on average. These counts move charge from anions to cations, so they compare only between sites with like neighbours, and to about 0.03 electron. In our tests an imbalance of under 0.2 electron followed the gradient poorly.", "At Ag and Te, a coarser mesh of k-points may change the gradient by up to a quarter, or by 0.04 × 10²¹ V/m² where it is small.", "Where the asymmetry is near 1, Vzz's sign and axis say little."]}, "run_times": {"this_property": ["r²SCAN+rVV10 single point with electric field gradients, 2 runs (7 atoms): 15 s (864 k-points) and 18 s (1,764 k-points) on 16 vCPUs.", "r²SCAN+rVV10 single point (7 atoms, 392 k-points): 36 s on 4 vCPUs (AMD EPYC).", "Together these used 11 vCPU-minutes."]}}